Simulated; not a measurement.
{"formula": "Ge3TeSe2", "space_group": "P3m1", "property": "surface energy and band edges", "of": {"face": "(1 0 -1 1)", "terminations": ["half a plane of Ge, with Se at 0.45 Å, Ge at 1.14 Å and Te at 1.55 Å beneath it as cut", "half a plane of Ge, with Se at 0.69 Å, Ge at 1.13 Å and Te at 1.75 Å beneath it as cut"]}, "method": {"name": "r²SCAN+rVV10 on a slab", "program": "dft"}, "notes": ["The cut leaves half of one plane on each side, and a face that ends in a whole plane can have very different values.", "The slab's two sides differ, so its energy and stress are their means, and any pair of numbers is in the order of the terminations.", "The slab is bare and stoichiometric. A learned potential (PET-OMat) chose its cut.", "The values leave out spin–orbit coupling.", "The remaining notes are on the crystal's structure and ground state.", "Without spin–orbit coupling, a narrow gap in r²SCAN+rVV10 of a compound of Sb, Te, Hg or Tl can be too wide as well as too narrow.", "With spin–orbit coupling a gap in r²SCAN+rVV10 is usually too narrow, so it needn't be nearer the real one than the gap without."], "caution": "Some of these results are doubtful; see the notes after them.", "values": {"mean_surface_energy_J_per_m2": null, "ionisation_energy_eV": null, "electron_affinity_eV": null}, "structure": {"cell": {"a": 4.007, "c": 10.456}, "sites": [["Ge", "1a", 0, 0, 0], ["Ge", "1b", "1/3", "2/3", 0.323], ["Ge", "1c", "2/3", "1/3", 0.6801], ["Te", "1a", 0, 0, 0.4702], ["Se", "1b", "1/3", "2/3", 0.8038], ["Se", "1c", "2/3", "1/3", 0.1246]], "relaxed_in": "r²SCAN+rVV10", "starting_structure": "a calculated one from the Open Quantum Materials Database", "slab": {"atoms": 84, "thickness_A": 23.1, "surface_cell": {"a": 8.01, "b": 11.2, "gamma": 79.7}}}, "ground_state": {"method": "r²SCAN+rVV10", "program": "dft", "energy_above_hull_meV_per_atom": 55, "magnetic_order": "none"}, "notes_on_the_results": {"notes": ["As cut, the slab seems to have an electric field inside, from a polar cut or from charge that passes between its sides, and it wasn't relaxed. Another termination of this face needn't have one. Such a field tilts a slab's levels, and makes its energy depend on its thickness. So its figures are unreliable, and none is given as a value.", "The cut breaks 7.9 Ge–Se (2.65 to 3.11 Å) and 4.5 Ge–Te (2.78 to 3.19 Å) bonds per nm², besides 3.4 Ge–Se (3.09 Å) contacts, for the two new faces together."], "on_the_method": {"known_error": "None applies, since it gives no value."}}, "run_times": {"this_property": ["The learned potential PET-OMat, first guess at the structure, which DFT may not use (6 atoms): 12 s on 4 vCPUs (Intel Xeon).", "The learned potential PET-OMat, screening and relaxations of candidate slabs, 6 runs (at most 128 atoms): from 22 s (1 face) to 2.7 min (13 faces) on 16 vCPUs, summing to 6.8 min.", "r²SCAN+rVV10 single point, 31 runs: from 8 s (6 atoms, 1,372 k-points) to 4.8 min (84 atoms, 35 k-points, cell with vacuum) on 16 vCPUs (AMD EPYC), summing to 42 min.", "r²SCAN+rVV10 single point, 4 runs: from 10 s (6 atoms, 196 k-points) to 18 s (6 atoms, 210 k-points) on 4 vCPUs (AMD EPYC), summing to 54 s.", "r²SCAN+rVV10 single point, 4 runs: from 31 s (12 atoms, 132 k-points) to 54 s (6 atoms, 255 k-points) on 4 vCPUs, summing to 2.8 min.", "r²SCAN+rVV10 relaxation in a fixed cell, 6 runs (cell with vacuum): from 53 s (36 atoms, 12 k-points, 6 steps) to 6.2 min (84 atoms, 9 k-points, 12 steps) on 16 vCPUs (AMD EPYC), summing to 16 min.", "r²SCAN+rVV10 single point with band energies, 3 runs (bands at 17 k-points, cell with vacuum): from 99 s (54 atoms, 15 k-points) to 5.7 min (84 atoms, 12 k-points) on 16 vCPUs (AMD EPYC), summing to 11 min.", "r²SCAN+rVV10 single point with band energies (6 atoms, 144 k-points, bands at 1 k-point): 7 s on 4 vCPUs (AMD EPYC).", "HSE06 single point with band energies, 2 runs (6 atoms, 144 k-points): 24 s (bands at 1 k-point) and 34 s (bands at 5 k-points) on 16 vCPUs (AMD EPYC).", "HSE06 single point, 3 runs (cell with vacuum): from 2.9 min (36 atoms, 6 k-points) to 3.4 min (60 atoms, 4 k-points) on 16 vCPUs (AMD EPYC), summing to 9.6 min.", "Together these used 23 vCPU-hours.", "These runs were for 11 cuts of its faces together."]}}